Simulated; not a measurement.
{"formula": "La2Pd5Cu5", "space_group": "Pmmm", "property": "relaxed structure and formation energy", "method": {"name": "r²SCAN", "program": "dft", "known_error": "On alloys and other crystals with few anions or none in our tests, it missed measured formation enthalpies by 0.05 eV per atom and volumes by 1.5% on average."}, "notes": ["A learned potential took the relaxation's first steps, and DFT finished it. No distortion of lower symmetry was looked for, except any that an order of spins or orbitals brings, so the crystal may be unstable against one.", "The hull is built from a list of measured and predicted phases of these elements, in the same method. Most of those were relaxed by a learned potential and then loosely by DFT, which in a few left the potential's cell as it was.", "In our tests the cohesive energies of 22 transition metals missed by 0.4 eV per atom on average, and a compound carries its elements' errors in proportion.", "The states at the Fermi level are averaged over about 0.1 eV.", "A label such as La1 counts that element's sites, in the structure's order.", "The formation energy is relative to double hcp La, fcc Pd (ferromagnetic in r²SCAN, unlike the real metal; the moments lower it by about 10 meV per atom) and fcc Cu.", "Our list of phases has no other structure of this formula, so none was compared."], "values": {"formation_energy_eV_per_atom": -0.503, "energy_above_hull_meV_per_atom": 9, "cohesive_energy_eV_per_atom": 4.49, "band_gap_eV": 0.0, "states_at_fermi_level_per_eV_per_atom": 0.31, "unenhanced_sommerfeld_coefficient_mJ_per_K2_per_mol_of_atoms": 0.72, "density_g_per_cm3": 9.24, "volume_Å3_per_atom": 16.89, "magnetic_order": "none", "dimensions_of_bonding": 3, "is_polar": false, "nearest_neighbours_Å": {"Cu–Cu": 2.55, "Pd–Cu": 2.61, "La–Pd": 2.94}, "neighbours": {"La1": "6 Pd (2 at 2.94 and 4 at 2.97 Å) and 12 Cu (4 at 3.35 and 8 at 3.36 Å)", "La2": "10 Pd (4 at 3.04, 2 at 3.07 and 4 at 3.35 Å) and 8 Cu at 3.44 Å", "Pd1": "4 Cu at 2.68 Å, 4 Pd at 2.72 Å and 4 La at 3.35 Å [distorted icosahedron]", "Pd2": "4 Cu at 2.61 Å, 5 Pd (2 at 2.72, 2 at 2.93 and 1 at 3.28 Å) and 3 La (1 at 2.94 and 2 at 3.04 Å)", "Pd3": "6 Cu (4 at 2.61 and 2 at 2.64 Å), 3 Pd (2 at 2.93 and 1 at 3.02 Å) and 3 La (2 at 2.97 and 1 at 3.07 Å)", "Cu1": "4 Cu at 2.57 Å, 4 Pd at 2.64 Å and 4 La at 3.35 Å [icosahedron]", "Cu2": "3 Cu (1 at 2.55 and 2 at 2.57 Å), 5 Pd (4 at 2.61 and 1 at 2.68 Å) and 4 La (2 at 3.36 and 2 at 3.44 Å) [icosahedron]"}, "lowest_mixture_of_other_formulas": [{"formula": "LaPd2Cu3", "space_group": "Cmmm", "share_of_atoms": 0.5, "formation_energy_eV_per_atom": -0.465, "structure_is_by_analogy": true}, {"formula": "La4Pd12Cu", "space_group": "Im-3m", "share_of_atoms": 0.354, "formation_energy_eV_per_atom": -0.788, "structure_is_by_analogy": true}, {"formula": "Cu", "share_of_atoms": 0.146}], "energy_above_that_mixture_meV_per_atom": 9}, "structure": {"cell": {"a": 4.325, "b": 5.119, "c": 9.156}, "sites": [["La", "1a", 0, 0, 0], ["La", "1g", 0, 0.5, 0.5], ["Pd", "1d", 0.5, 0, 0.5], ["Pd", "2q", 0, 0, 0.3207], ["Pd", "2r", 0, 0.5, 0.1651], ["Cu", "1f", 0.5, 0.5, 0], ["Cu", "4v", 0.5, 0.2507, 0.2436]], "relaxed_in": "r²SCAN", "before_relaxation": {"source": "a calculated one from the Alexandria database", "space_group": "Pmmm", "cell": {"a": 4.386, "b": 5.158, "c": 9.223}, "sites": [["La", "1a", 0, 0, 0], ["La", "1g", 0, 0.5, 0.5], ["Pd", "1d", 0.5, 0, 0.5], ["Pd", "2q", 0, 0, 0.3215], ["Pd", "2r", 0, 0.5, 0.1648], ["Cu", "1f", 0.5, 0.5, 0], ["Cu", "4v", 0.5, 0.2506, 0.2437]]}}, "notes_on_the_results": {"notes": ["The relaxed crystal is itself among the listed phases, one from Alexandria.", "No lower state came from starting with parallel spins."]}, "run_times": {"relaxation_and_ground_state": ["The learned potential PET-MAD, first guess at the structure, which DFT may not use (12 atoms): 11 s on 4 vCPUs (AMD EPYC).", "r²SCAN single point, 4 runs (12 atoms): from 11 s (168 k-points, light settings) to 1.8 min (168 k-points, spin-polarised, light settings) on 4 vCPUs, summing to 2.8 min.", "r²SCAN single point (12 atoms, 448 k-points): 19 s on 16 vCPUs (Intel Xeon).", "r²SCAN relaxation (12 atoms, 180 k-points, 5 steps): 59 s on 16 vCPUs (AMD EPYC).", "r²SCAN single point with band energies (12 atoms, 252 k-points, bands at 210 k-points): 38 s on 16 vCPUs (AMD EPYC).", "Together these used 43 vCPU-minutes."]}}